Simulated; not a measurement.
{"formula": "CaFe2O4", "space_group": "Pnma", "property": "orbital make-up of the electronic states", "method": {"name": "r²SCAN+U (U = 2.5 eV on Fe), with Löwdin's projections of the states", "program": "our DFT code", "known_error": "In our tests on eleven compounds of Cr to Ni, VASP's U, which acts on other orbitals than our DFT code's, gave the d states 1 to 9 points more of the valence edge, in one made the lowest empty state another band's, and moved the d states' centre up by up to 0.4 eV and the anion's p down by up to 0.6 in the five where those were compared, while another choice of orbitals often changes a share by 10 to 60% of itself."}, "notes": ["Our DFT code projects the states on free atoms' orbitals, made orthogonal by Löwdin's method, and our own script averages over energy, so counts and shares are approximate.", "A shell's centre is the mean energy of the middle 80% of its filled states, over all its element's atoms, and its marks are the means around their 10% and 90% points. Its count includes its share of the bonds, so a formally empty shell has one too.", "What a shell has below the lowest energy that is counted, as in the 2s bands of N, O and F, is left out, so its count can be short.", "Energies are from the valence-band top, and states are counted down to −12 eV. A shell may have gaps between its marks, so its centre is a mean and needn't be a level. Weight in a distant band can pull a mark far out, and the centre too.", "The U lowers the filled states of the shell that it acts on and raises the empty ones, so these figures depend on its size.", "The shares of the highest filled and the lowest empty state are means over any states that are degenerate with them. Those within 0.3 eV can differ, since a flatter band nearby can outweigh that state.", "The rest of the states lies in shells that aren't named, such as most elements' outer s, or in no orbital, as between the atoms. Most metals' empty p shells aren't projected on, so their neighbours' counts and shares take in part of that weight.", "The empty d shell of Ca is projected on for the shares, and not for the counts.", "The d shell of Ca is wide enough to take in part of the neighbours' states, so its weight in the filled states can be too high.", "The remaining notes are on the crystal's structure and ground state.", "In our tests on oxides, the gap in r²SCAN with a U missed measured ones by 0.5 eV on average, and was about as often too wide as too narrow.", "r²SCAN+U can choose the wrong magnetic order, or give one to a crystal that really has none."], "values": {"filled_shells": {"Fe 3d": {"electrons_per_atom": 5.7, "centre_eV": -5.81, "lower_mark_eV": -7.1, "upper_mark_eV": -2.0}, "O 2p": {"electrons_per_atom": 5.2, "centre_eV": -2.79, "lower_mark_eV": -5.5, "upper_mark_eV": -0.8}}, "shares_within_0.3_eV_of_the_valence_band_top_percent": {"O 2p": 77, "Fe 3d": 19, "Ca 3d": 1, "the rest": 2}, "shares_within_0.3_eV_of_the_conduction_band_bottom_percent": {"Fe 3d": 90, "O 2p": 5, "Ca 3d": 2, "the rest": 2}, "shares_of_the_highest_filled_state_percent": {"O 2p": 80, "Fe 3d": 18, "Ca 3d": 1, "the rest": 1}, "shares_of_the_lowest_empty_state_percent": {"Fe 3d": 88, "O 2p": 6, "Ca 3d": 3, "the rest": 3}}, "structure": {"cell": {"a": 9.228, "b": 3.021, "c": 10.714}, "sites": [["Ca", "4c", 0.2437, 0.25, 0.1545], ["Fe", "4c", 0.0664, 0.25, 0.3877], ["Fe", "4c", 0.082, 0.25, 0.895], ["O", "4c", 0.0822, 0.25, 0.5737], ["O", "4c", 0.2927, 0.25, 0.8367], ["O", "4c", 0.3803, 0.25, 0.5244], ["O", "4c", 0.4759, 0.25, 0.2825]], "relaxed_in": "r²SCAN+U (U = 2.5 eV on Fe)", "starting_structure": "a calculated one from the Materials Project"}, "ground_state": {"method": "r²SCAN+U", "program": "our DFT code", "energy_above_hull_meV_per_atom": 0, "magnetic_order": "ferrimagnetic"}, "notes_on_the_results": {"notes": ["The remaining notes are on the crystal's structure and ground state.", "Its opposed Fe moments are equal, as in an antiferromagnet, and it counts as ferrimagnetic only because no symmetry relates their sites."]}, "run_times": {"this_property": ["Our DFT code, r²SCAN+U single point with density of states, 2 runs (28 atoms, 72 k-points, 648-point k-mesh for the density of states, spin-polarised): 1.7 to 1.9 min each on 16 vCPUs (AMD EPYC).", "Of these, the runs added for the analysis of the shells (methods run: r²SCAN+U) used 27 vCPU-minutes.", "Of these, the runs added for the analysis of the band edges (methods run: r²SCAN+U) used 30 vCPU-minutes.", "A calculation may also rest on runs that weren't added for it."]}}